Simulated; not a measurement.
{"formula": "La2RhCu3", "space_group": "Pmm2", "property": "orbital make-up of the electronic states", "method": {"name": "r²SCAN, with Löwdin's projections of the states", "program": "our DFT code", "known_error": "In our tests on 61 crystals, our DFT code and VASP agreed within 0.05 eV on a centre and 1 point on a share nine times in ten, but another choice of orbitals often changes a share by 10 to 60% of itself, and typically moves a centre by 0.1 eV, or by 0.3 for an early metal's d and 0.7 for a metal's p."}, "notes": ["Our DFT code projects the states on free atoms' orbitals, made orthogonal by Löwdin's method, and our own script averages over energy, so counts and shares are approximate.", "A shell's centre is the mean energy of the middle 80% of its filled states, over all its element's atoms, and its marks are the means around their 10% and 90% points. Its count includes its share of the bonds, so a formally empty shell has one too.", "Energies are from the Fermi level, and states are counted down to −12 eV, or −17 for La 5d. A shell may have gaps between its marks, so its centre is a mean and needn't be a level. Weight in a distant band can pull a mark far out, and the centre too.", "Densities of states are of both spins, and are converged to about 5%, except beside narrow peaks and in dips. Those at the Fermi level are averaged over about 0.1 eV, so beside a steep edge they take in its tail.", "The rest of the states lies in shells that aren't named, such as most elements' outer s, or in no orbital, as between the atoms. Most metals' empty p shells aren't projected on, so their neighbours' counts and shares take in part of that weight.", "The d shell of La is wide enough to take in part of the neighbours' states, so its weight in the filled states and at the Fermi level can be too high.", "The f shell of La is empty in the free atom, so its count is mixed in from other states, and its weight in the filled states and at the Fermi level depends much on the projection."], "values": {"filled_shells": {"La 5d": {"electrons_per_atom": 2.2, "centre_eV": -2.44, "lower_mark_eV": -4.5, "upper_mark_eV": -0.4}, "La 4f": {"electrons_per_atom": 0.2, "centre_eV": -2.04, "lower_mark_eV": -3.8, "upper_mark_eV": -0.3}, "Rh 4d": {"electrons_per_atom": 8.5, "centre_eV": -2.25, "lower_mark_eV": -3.8, "upper_mark_eV": -1.1}, "Cu 3d": {"electrons_per_atom": 9.7, "centre_eV": -3.16, "lower_mark_eV": -3.9, "upper_mark_eV": -2.1}}, "states_at_the_fermi_level_per_eV_per_atom": 0.64, "mean_states_per_eV_per_atom_in_ranges_from_the_fermi_level": {"−1.5 to 0 eV": 0.54, "−0.3 to 0 eV": 0.42, "0 to 0.3 eV": 0.72, "0 to 1.5 eV": 0.89}, "shares_at_the_fermi_level_percent": {"La 5d": 50, "Rh 4d": 10, "Cu 3d": 8, "La 4f": 4, "the rest": 28}, "states_at_the_fermi_level_per_eV_per_atom_of_its_element": {"La 5d": 0.96, "La 4f": 0.083, "Rh 4d": 0.4, "Cu 3d": 0.096}}, "structure": {"cell": {"a": 3.954, "b": 4.25, "c": 7.456}, "sites": [["La", "1a", 0, 0, 0], ["La", "1b", 0, 0.5, 0.4721], ["Rh", "1c", 0.5, 0, 0.323], ["Cu", "1c", 0.5, 0, 0.6595], ["Cu", "1d", 0.5, 0.5, 0.1426], ["Cu", "1d", 0.5, 0.5, 0.8178]], "relaxed_in": "r²SCAN", "starting_structure": "a calculated one from the Alexandria database"}, "ground_state": {"method": "r²SCAN", "program": "our DFT code", "energy_above_hull_meV_per_atom": 41, "magnetic_order": "none"}, "notes_on_the_results": {"notes": ["Within 1.5 eV of the Fermi level the density of states, per eV and atom and averaged over about 0.1 eV, is highest (1.25) at +1.30 eV. Within 1.5 eV of the Fermi level it is lowest (0.32) at −0.25 eV."]}, "run_times": {"this_property": ["Our DFT code, r²SCAN single point with density of states (6 atoms, 405 k-points, 2,448-point k-mesh for the density of states): 36 s on 16 vCPUs (AMD EPYC)."]}}